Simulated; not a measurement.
{"film": "amorphous Ga–Zn oxide (Ga:Zn = 1:2)", "defect": "one added H", "method": "Plane-wave PAW DFT in VASP 6.6.1, with the potentials In_d, Ga_d_GW, Zn, O and H, at 450 eV, in a periodic amorphous cell of about 72 metal atoms, made self-consistent at the one k-point (¼, ¼, ¼). Each run begins with a rough one in PBEsol, which in a charged cell gives a BRMIX warning, as it starts from neutral atoms. Every run is a single point at a structure that r²SCAN relaxed in our DFT code, in a cell that a learned potential had quenched. A defect's structure is a minimum from a search about one site. It needn't be the lowest there, nor its charge the stable one. The cell has one defect for about 100 O, and a uniform background cancels any charge. Its O are matched to the perfect film's by the least movement, which also names any vacant site, and a distance from the defect is from the nearest of that site and its H. r²SCAN and LAK are meta-GGAs, and HSE06 is a screened hybrid. A quadrupole coupling, as NMR sees it, is C_Q = eQV_zz/h, where V_zz is the largest principal value in size of the electric field gradient at the nucleus, with the atoms at rest and no spin. η is that tensor's asymmetry, from 0 to 1, and near 1 the sign of C_Q means little. Q is 2.85783 for ²H, −25.58 for ¹⁷O, 772 for ¹¹⁵In, 107 for ⁷¹Ga and 122 for ⁶⁷Zn, in mb (Pyykkö, Mol. Phys. 116, 1328, 2018), the last good to 8%. The cores are frozen, so their polarisation is left out. The atoms described are any H, any hydroxyl's O, the nearest metal to any H on metal and, where electrons are trapped, the nearby metal or pair of metals whose spheres gain most s electrons in r²SCAN. Beside an H, those must also match the metals that hold the electrons in our DFT code. If that leaves no O or no metal, the most changed one is added, which is that within 4 Å whose 1s level the defect moves most, up or down. In, Ga and Zn count as bonded to O within 2.65, 2.35 and 2.5 Å, and to H within 2.45, 2.2 and 2.25, and H to O within 1.3.", "film's_making": "The film is modelled by 7 cubic, periodic and stoichiometric cells of 156 atoms, with no surface and no hydrogen of their own. A learned potential cooled each from a melt, at 30 K/ps from 1,900 to 700 K, at no pressure. Most compositions were cooled more slowly, but those like this one then tend to crystallise. 1 more of this film's cells was dropped for beginning to crystallise. r²SCAN relaxed the cells to zero pressure, though a cube keeps a shear stress of about 1 GPa, and aged them: it put a vacancy (neutral, and +2) or a proton at each O, or a hydride beside each metal atom, relaxed, undid that and relaxed again, and kept any form that was over 0.04 eV lower with no O–O or metal–metal bond. A wider search can still find lower ones. A sputtered or ALD film isn't made so, and its structure may differ.", "known_errors": "Against PySCF's r²SCAN with all electrons in 11 small molecules, the gradients at In, Ga and Zn were on average 10 to 12% too small with the usual potentials, and 2 to 4% with semicore ones, which free the next s and p shells. With either they were about 4% too small at O, and 3% too large at H. In four cells of amorphous InGaZnO₄, semicore potentials raised In's by 10%, Ga's by 9% and Zn's by 4%. No value here is corrected for that. In five defects' cells with the usual potentials, a cutoff of 600 eV or four k-points moved an element's in r²SCAN by under 1% on average. No larger cell was tried, and no second code has repeated a film.", "lab_check": "Against seven measured couplings of Zn, Ga and O in crystalline oxides and hydroxides, r²SCAN's median miss was 20%, which misses our bar of 15%, LAK's 20% and HSE06's 18%. r²SCAN's were 20 to 26% too small at three Ga, 43% at the one Zn, and up to 17% too large at three O. With semicore potentials, which we tried afterwards, its median miss was 18%. We found none at In or H, or in a film.", "series": "Quadrupole couplings: added H atoms in amorphous Ga–Zn oxide (Ga:Zn = 1:2)", "cell": {"name": "cell 7, site 107", "atoms_with_no_defect": "Ga24 Zn48 O84", "side_Å": 12.62, "film's_density_g/cm³": 5.14}, "charge": "−1", "hydrogen_is": "a hydroxyl", "atoms_within_4_Å_of_the_defect_or_described_below,_by_their_numbers_in_this_cell,_xyz_in_Å": "H 156: 0.00 0.00 0.00; O 93: 0.64 -0.50 0.54; O 133: -1.88 0.75 -0.38; Zn 35: 1.51 -1.68 -0.86; Zn 57: 0.00 -0.29 2.43; O 135: 0.26 -1.29 -2.33; Zn 58: -1.47 2.13 0.81; O 121: 0.62 1.65 -2.19; Zn 36: -2.83 -0.59 0.58; O 138: -0.40 1.82 2.36; O 107: -1.89 -1.11 2.33; O 81: -2.40 -1.99 -0.73; Ga 23: -1.52 -1.78 -2.33; Ga 12: 0.72 0.22 -3.32; O 126: 2.57 1.53 1.89; Zn 48: -2.90 1.00 -1.98; O 108: 1.58 -3.36 0.17; O 130: 0.94 -2.13 2.94; Ga 1: 1.22 2.71 2.31; Zn 53: -0.73 2.99 -2.21; Zn 68: 2.45 -2.53 1.63; Zn 65: 3.20 -0.26 2.25; O 139: 3.31 -1.35 -1.68; Zn 40: 4.63 -1.61 0.77", "about_this_form": ["Its H is bonded as at charge +1, and metals nearby trap the two further electrons. Except in Ga-rich films with no In, such forms nearly always lie over their site's form at +1 in HSE06, even with the Fermi level at the conduction edge.", "The film doesn't go back once this defect is undone, so its changes include a lasting rearrangement."], "nuclei": [{"nucleus": "²H of atom 156", "is": "a hydroxyl's H", "neighbours_(and_how_many_O_each_metal_has)": "nearest O at 0.974 and 2.06 Å; its O has Zn at 2.00 Å (5 O), Zn at 2.03 Å (4 O)", "C_Q_MHz": {"r²SCAN": 0.271, "LAK": 0.27, "HSE06": 0.272}, "η": {"r²SCAN": 0.1, "LAK": 0.1, "HSE06": 0.1}}, {"nucleus": "¹⁷O of atom 93", "is": "a hydroxyl's O", "neighbours_(and_how_many_O_each_metal_has)": "Zn at 2.00 Å (5 O), Zn at 2.03 Å (4 O); H at 0.974 Å", "from_the_defect_Å": 0.97, "in_the_perfect_film": "Zn at 1.92 Å (4 O), Zn at 1.94 Å (4 O), Zn at 1.95 Å (4 O), Zn at 2.11 Å (4 O)", "moved_from_there_Å": 2.47, "in_the_perfect_film_in_r²SCAN": {"C_Q_MHz": 1.71, "η": 0.44}, "C_Q_MHz": {"r²SCAN": 7.18, "LAK": 6.91, "HSE06": 7.35}, "η": {"r²SCAN": 0.63, "LAK": 0.74, "HSE06": 0.62}}, {"nucleus": "⁶⁷Zn of atom 68", "is": "a metal with a share of the trapped electrons", "neighbours": "O at 1.89, 2.03 and 2.28 Å; nearest metal Zn at 2.47 Å", "from_the_defect_Å": 3.88, "in_the_perfect_film": "O at 1.87, 1.95, 2.03 and 2.07 Å; nearest metal Ga at 2.77 Å", "moved_from_there_Å": 0.5, "s_electrons_gained_in_r²SCAN": 0.09, "in_the_perfect_film_in_r²SCAN": {"C_Q_MHz": 20.1, "η": 0.96}, "C_Q_MHz": {"r²SCAN": 32.9, "LAK": 33.6, "HSE06": 34.1}, "η": {"r²SCAN": 0.6, "LAK": 0.6, "HSE06": 0.62}}, {"nucleus": "⁶⁷Zn of atom 40", "is": "a metal with a share of the trapped electrons", "neighbours": "O at 1.94, 2.08 and 2.15 Å; nearest metal Zn at 2.46 Å", "from_the_defect_Å": 4.96, "in_the_perfect_film": "O at 1.91, 1.94, 2.01 and 2.12 Å; nearest metal Zn at 2.75 Å", "moved_from_there_Å": 0.32, "s_electrons_gained_in_r²SCAN": 0.07, "in_the_perfect_film_in_r²SCAN": {"C_Q_MHz": 25.5, "η": 0.81}, "C_Q_MHz": {"r²SCAN": -23.5, "LAK": -24.2, "HSE06": -25.0}, "η": {"r²SCAN": 0.73, "LAK": 0.73, "HSE06": 0.7}}], "other_atoms_within_4_Å": {"columns": "the atom (and its neighbours), its distance from the defect in Å, C_Q in MHz in the perfect film in r²SCAN, the same here in r²SCAN, LAK and HSE06, and η here in r²SCAN", "rows": ["O 133 (Zn3) 2.06 3.88 3.49 3.30 3.59 0.30", "Zn 35 (4 O) 2.42 30.6 16.9 17.2 17.0 0.27", "Zn 57 (5 O, was 4 O) 2.45 18.5 -17.3 -17.6 -17.8 0.96", "O 135 (Ga2Zn) 2.67 6.18 5.64 5.25 5.84 0.38", "Zn 58 (4 O) 2.71 29.7 27.5 27.8 27.9 0.70", "O 121 (GaZn2) 2.81 3.67 3.86 3.51 4.02 0.43", "Zn 36 (4 O) 2.95 21.3 18.2 18.4 18.8 0.80", "O 138 (GaZn3, was GaZn2) 3.01 5.69 3.21 3.00 3.34 0.70", "O 107 (GaZn3) 3.20 -2.06 2.92 2.80 3.05 0.74", "O 81 (Ga2Zn) 3.20 5.36 5.42 5.00 5.65 0.64", "Ga 23 (4 O) 3.30 -7.2 -6.5 -6.5 -6.7 0.99", "Ga 12 (4 O) 3.40 11.5 -8.9 -8.8 -9.2 0.88", "O 126 (Ga2Zn) 3.54 5.07 5.52 5.08 5.74 0.49", "Zn 48 (4 O) 3.65 -9.4 -8.6 -8.7 -8.8 0.36", "O 108 (GaZn2) 3.72 4.13 4.42 4.13 4.59 0.76", "O 130 (GaZn3) 3.75 -2.32 -2.62 -2.48 -2.78 0.96", "Ga 1 (4 O) 3.76 10.9 9.3 9.3 9.8 0.20", "Zn 53 (4 O) 3.79 31.6 33.6 34.0 34.0 0.74", "Zn 65 (3 O, was 4 O) 3.92 41.0 33.8 34.5 34.6 0.18", "O 139 (GaZn2) 3.94 5.49 5.24 5.04 5.37 0.57"]}, "run_times": ["r²SCAN ground state, with core levels and field gradients, in VASP, 2 runs (156 to 157 atoms): 470 to 625 s each on 16 vCPUs (AMD EPYC).", "LAK ground state, with core levels and field gradients, in VASP (157 atoms): 594 s on 16 vCPUs (AMD EPYC).", "HSE06 ground state, with core levels and field gradients, in VASP (157 atoms): 2,182 s on 16 vCPUs (AMD EPYC)."]}